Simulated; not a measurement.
{"formula": "AgVO3", "space_group": "Cm", "property": "point defect", "of": {"defect": "Sr on Ag's site", "site": ["Ag", "2a", 0.2973, 0, 0.9079]}, "method": {"name": "r²SCAN supercell at one k-point, searched from several starting structures in PBEsol, corrected for its size, and set against HSE06's band edges", "program": "VASP 6.6.1, with our DFT code for the band edges and the permittivity, and pydefect 0.10.1 for the correction", "known_error": "Twenty donors' levels were 0.15 eV from measured ones on average, but the seven deeper than 0.1 eV were 0.4 off and the worst 1.4; formation energies were 0.5 eV off for Schottky and Frenkel pairs, nearly all in halides, and a like calculation of neutral oxygen vacancies was 0.8 eV off."}, "notes": ["Only the nearest neighbours are listed, so longer bonds may be left out. In such a compound of V, HSE06's gap may be too wide as well as too narrow, and the levels' depths err with it. The edges' error also passes into the formation energies of charged states, and of those with a shallow or localised carrier.", "The remaining notes are on the crystal's structure and ground state.", "r²SCAN puts Cu's and Ag's filled d levels too high, so such a compound's gap is typically 0.8 to 1.5 eV too narrow, and can close."], "caution": "Some of these results are doubtful; see the notes after them.", "values": {"host_band_gap_eV": 2.85, "stable_charges": [1, 0], "further_charges_may_be_stable": true, "transition_levels": [{"charges": "+1/0", "above_valence_band_eV": 2.45, "below_conduction_band_eV": 0.4, "kind": "electron localised at the defect"}], "formation_energy_with_fermi_level_at_valence_band_top_eV": {"+1": -0.63, "0": 1.82}, "formation_energy_with_fermi_level_in_mid_gap_eV": 0.8, "growth_for_these_energies": {"chemical_potentials_from_elements_at_0_K_eV": {"Sr": -7.23, "Ag": 0.0}, "in_equilibrium_with": ["elemental Ag", "solid AgV₃O₈ from the Materials Project", "solid SrAg₂V₄O₁₂ from the Materials Project"]}, "unpaired_electrons": {"+1": 0, "0": 1}, "capture_of_a_carrier": {"charge_before": 0, "captures": "hole", "zero_phonon_line_eV": 2.45, "relaxation_energy_eV": 0.31, "mean_phonon_energy_meV": 75, "huang_rhys_factor": 4.2, "classical_barrier_to_nonradiative_capture_eV": 3.64, "emission_peak_if_radiative_eV": 2.14, "emission_width_at_300_K_eV": 0.38}}, "structure": {"cell": {"a": 18.106, "b": 3.553, "c": 8.012, "beta": 104.64}, "sites": [["Ag", "2a", 0, 0, 0], ["Ag", "2a", 0.0988, 0, 0.7311], ["Ag", "2a", 0.2973, 0, 0.9079], ["Ag", "2a", 0.5508, 0, 0.3697], ["V", "2a", 0.2294, 0, 0.4303], ["V", "2a", 0.4205, 0, 0.6383], ["V", "2a", 0.6772, 0, 0.0944], ["V", "2a", 0.8719, 0, 0.3021], ["O", "2a", 0.1428, 0, 0.4645], ["O", "2a", 0.2005, 0, 0.1529], ["O", "2a", 0.2894, 0, 0.6247], ["O", "2a", 0.3601, 0, 0.3651], ["O", "2a", 0.4279, 0, 0.8517], ["O", "2a", 0.5129, 0, 0.6302], ["O", "2a", 0.5852, 0, 0.104], ["O", "2a", 0.6712, 0, 0.8814], ["O", "2a", 0.7389, 0, 0.3607], ["O", "2a", 0.8126, 0, 0.1024], ["O", "2a", 0.8989, 0, 0.575], ["O", "2a", 0.9587, 0, 0.27]], "relaxed_in": "r²SCAN", "starting_structure": "a calculated one from the Materials Project"}, "ground_state": {"method": "r²SCAN", "program": "our DFT code", "energy_above_hull_meV_per_atom": 0, "magnetic_order": "none"}, "notes_on_the_results": {"notes": ["Charges from +1 to −1 were calculated, in a supercell of 80 atoms whose images lie 10.5 Å apart. There, at one mean-value k-point, away from Γ, VASP relaxed twelve defect structures with PBEsol, and then, with r²SCAN, the best at each charge that the defect held. A relaxation stops, often at its first step in the second functional, once it is predicted to gain under 4 meV more in the first or 8 meV in the second, and that gain is counted. One that runs out of steps may have up to 50 meV left. The size correction (after Kumagai and Oba) uses a static permittivity of 11 to 22 by axis. Of three sites it is on the one that is lowest at a charge of +1, by 0.32 and 0.47 eV in PBEsol. Its other charges were started only there, and on another site its levels may differ. Of the four sites that Ag has, only three were calculated.", "Aligned by the mean electrostatic potential, HSE06's valence-band top lies 0.70 eV below r²SCAN's, and its conduction-band bottom 0.45 eV above r²SCAN's, whose gap is 1.70 eV with the supercell's settings. Unless it is said below, a deep level stays put while those edges move, so its depth changes by that edge's shift.", "At the level (+1/0) the electron is localised on a single V (one with 6 O neighbours). Its energy is taken from the orbital that it fills, in the distorted cell with that orbital empty, since r²SCAN would spread it out, and moves with the conduction-band bottom from r²SCAN to HSE06. It isn't known whether the defect can turn negative, since no starting structure put a second electron into the first one's distortion.", "At a charge of +1, it has 7 O at 2.36 to 2.78 Å, where Ag had 5 O at 2.24 to 2.94 Å. At a charge of 0 the defect has the localised electron. 54% of its orbital is on one V, with 24% in all on two more V nearby. The first V's 6 bonds to O, of 1.69 to 2.50 Å, change by between −0.01 and +0.09 Å.", "By these energies the crystal can't form from O₂ at 1000 K and 1 bar (−1.10 eV for O), so the growth that needs the least of that gas is taken, whether or not it is the best.", "At a charge of 0 the defect can capture a hole from the valence-band top, which frees 2.45 eV. The atoms then move, by 1.8 amu^½ Å in mass-weighted distance, and give 0.31 eV to phonons, so the emission peaks at 2.14 eV. Of that relaxation, 0.16 eV is the correction for the cell's size, mostly for the ions' polarisation beyond it. The motion and its forces are only those within the cell. By the forces that set off that motion, the phonons' mean energy is 75 meV, and so the Huang–Rhys factor is 4.2. That makes the band 0.36 eV wide at half its height in the cold, and 0.38 eV at 300 K. The two states' parabolas cross 3.6 eV up, which is the classical barrier to capture without light. Any error in HSE06's gap passes into these energies. Stiff modes rule the phonons' mean energy, so the Huang–Rhys factor is a lower bound. The hole is taken from its band's edge, though by this method it first traps itself in this crystal, by perhaps 0.25 eV, which would lower the zero-phonon line by as much. In our tests in GaN, this method's emission peaks were 0.15 to 0.9 eV too low.", "At a charge of −1 the extra electrons spread widely from each of the search's usual starting structures that settled in PBEsol, whose conduction band lies too low. A DX centre isn't ruled out.", "With the Fermi level less than 0.63 eV above the valence-band top its energy is below zero, so it would form until it had pushed the Fermi level back."]}, "run_times": {"this_property": ["Our DFT code, r²SCAN single point (20 atoms, 60 k-points): 25 s on 4 vCPUs (AMD EPYC).", "Our DFT code, HSE06 single point with band energies (20 atoms, 60 k-points, bands at 4 k-points): 3.6 min on 16 vCPUs (AMD EPYC).", "Our DFT code, r²SCAN single point with band energies (20 atoms, 96 k-points, bands at 4 k-points): 27 s on 4 vCPUs (AMD EPYC).", "Our DFT code, r²SCAN DFPT Γ-point phonons, permittivity and Born charges with their ground state (20 atoms, 80 k-points, further k-points of its own for the field's response): 7 s on one H100 GPU.", "pydefect, finite-size charge corrections, 18 runs: 2 to 5 s each on 4 vCPUs, summing to 40 s.", "Its runs, timed or not, include those on the perfect crystal, and any on an element, but not those behind its hull of competing phases."]}}